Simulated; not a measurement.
{"formula": "LuFe5P3", "space_group": "Pnma", "property": "magnetic ground state among collinear orders", "method": {"name": "r²SCAN", "program": "dft", "known_error": "On metals of V to Ni other than oxides and halides in our tests, it told rightly whether a magnet has a net moment or is an antiferromagnet in 82 of 96, made strong magnets' net moments 14% too large on average, and gave moments to 13 of 22 that have no magnetic order. Its competing phases and elements may have used any of our builds. Put on one zero, their energies agreed within 0.13 meV per atom in nine of ten, but about one magnetic run in fifty ended in another state."}, "notes": ["The moments are spins alone, and a site's is that within a sphere whose radius is about 0.4 of its atom's shortest bond.", "A label such as Fe1 counts that element's sites, in the structure's order.", "r²SCAN puts the magnetic metals Cr, Fe and Co too low in energy beside many of their compounds, so one that has been made can seem unstable, most of all where that element is among its competing phases.", "Plain r²SCAN's moments in the antiferromagnetic metals that we tested were about right where the measured ones are large, but 1 to 2 μB too high where those are about 2 μB or less. Plain r²SCAN also gives moments, small or large, to many metals that have no magnetic order."], "caution": "Some of these results are doubtful; see the notes after them.", "structure": {"cell": {"a": 12.224, "b": 3.58, "c": 10.672}, "sites": [["Lu", "4c", 0.208, 0.25, 0.0863], ["Fe", "4c", 0.1834, 0.25, 0.7885], ["Fe", "4c", 0.1904, 0.25, 0.3796], ["Fe", "4c", 0.4348, 0.25, 0.9627], ["Fe", "4c", 0.4763, 0.25, 0.2206], ["Fe", "4c", 0.4956, 0.25, 0.589], ["P", "4c", 0.1174, 0.25, 0.5876], ["P", "4c", 0.3778, 0.25, 0.76], ["P", "4c", 0.3789, 0.25, 0.4133]], "relaxed_in": "r²SCAN", "starting_structure": "a calculated one from the Materials Project"}, "values": {"magnetic_order": "antiferromagnetic", "kind_of_order_is_decided_in_this_method": true, "net_moment_μB_per_formula_unit": 0.0, "site_moments_μB": {"Fe1": [2.44, -2.44], "Fe2": [2.42, -2.42], "Fe3": [2.23, -2.23], "Fe4": [2.88, -2.88], "Fe5": [2.48, -2.48], "P1": [0.03, -0.03]}, "list_of_orders": [{"order": "the ground state's order (spins opposed in none of the Fe2–Fe3 pairs at 2.52 Å, none of the Fe1–Fe2 pairs at 2.56 Å and all of the Fe3–Fe4 pairs at 2.80 Å)", "energy_meV_per_magnetic_atom": -91}, {"order": "spins opposed in all of the Fe2–Fe3 pairs at 2.52 Å, none of the Fe1–Fe2 pairs at 2.56 Å and all of the Fe3–Fe4 pairs at 2.80 Å", "energy_meV_per_magnetic_atom": -19.9}, {"order": "parallel spins", "energy_meV_per_magnetic_atom": 0}]}, "ground_state": {"method": "r²SCAN", "program": "dft", "energy_above_hull_meV_per_atom": 11}, "notes_on_the_results": {"notes": ["By their coarse meshes of k-points, the list's energies can be several meV off.", "Spins are parallel out to 2.75 Å, and opposed in all of the Fe3–Fe4 pairs at 2.80 Å and in all of the Fe2–Fe4 pairs at 2.83 Å.", "This is the lowest state found from 107 collinear starts. The list's distances and energies, per Fe, are from rougher runs with fewer k-points, on one structure close to the final one. With the two compared states relaxed and with the full k-points, this state lies 50 meV per Fe below the state whose large Fe spins are parallel. The list leaves out further states, from +17.6 up."]}}